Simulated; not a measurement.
{"formula": "HfSnS4", "space_group": "P2/m", "property": "band gap", "method": {"name": "HSE06, without phonons or spin–orbit coupling, but for the values that name the coupling", "program": "dft"}, "notes": ["The change that spin–orbit coupling makes to the gap is from HSE06 made self-consistent with it.", "Coordinates of k are in the reciprocal axes of the conventional cell."], "structure": {"cell": {"a": 6.377, "b": 3.636, "c": 5.933, "beta": 91.24}, "sites": [["Hf", "1a", 0, 0, 0], ["Sn", "1e", 0.5, 0.5, 0], ["S", "2m", 0.3311, 0, 0.7555], ["S", "2n", 0.1645, 0.5, 0.2454]], "relaxed_in": "r²SCAN+rVV10", "starting_structure": "a calculated one from the Alexandria database"}, "values": {"band_gap_eV": 0.84, "gap_type": "indirect", "valence_top_at": "Γ", "conduction_bottom_at": "zone-boundary point k = (0.5, 0.5, 0)", "least_direct_gap_eV": 1.63, "least_direct_gap_at": "Γ", "band_gap_with_spin_orbit_eV": 0.82, "least_direct_gap_with_spin_orbit_eV": 1.61}, "ground_state": {"method": "r²SCAN+rVV10", "program": "dft", "energy_above_hull_meV_per_atom": 60, "band_gap_eV": 0.31, "band_gap_with_spin_orbit_eV": 0.31, "magnetic_order": "none"}, "notes_on_the_results": {"on_the_method": {"known_error": "In our tests on 27 semiconductors to which it gave under 1 eV, HSE06 missed the measured gap by 0.2 eV on average."}}, "run_times": {"this_property": ["HSE06 single point with band energies, 2 runs (6 atoms): 14 s (45 k-points, bands at 1 k-point) and 27 s (120 k-points, bands at 7 k-points) on 16 vCPUs (AMD EPYC).", "HSE06+SOC single point with band energies (6 atoms, 45 k-points, bands at 1 k-point): 73 s on 16 vCPUs (AMD EPYC).", "Together these used 30 vCPU-minutes."]}}